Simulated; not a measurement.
{"material": "amorphous SiO₂/largely crystalline HfO₂ with an oxide layer of 75% Ti and 25% Bi", "family": "dipole layers between amorphous silica and largely crystalline hafnia", "design": {"dopant": "Ti", "codopant": "Bi", "share": 25}, "added_cations_1e14_per_cm2": {"Bi": 1.81, "Ti": 5.44}, "method": "Learned potentials made this structure. NEP89 quenched the two films, and PET-MAD relaxed them, and then, with every mass set to 25 u, melted the middle of the stack at 5000 K, held it at 3200 K for 4.5 ps, cooled it to 1400 K in 9 ps and then to 100 K, and relaxed it. r²SCAN at 500 eV (PAW, Γ point, dipole correction) then relaxed it for up to 12 steps, towards 0.12 eV/Å. Atoms tagged 0 stayed where the potentials put them, and those tagged 2 moved as one body. The undoped stacks' and crystalline oxides' values were calculated beforehand in the DFT code, with the same PAW files. A threshold shift is the vacuum step of a blank, which is the same stack with a layer of HfO₂, less this stack's.", "check_against_measurements": "This method missed its check: for six elements, differences between mean shifts were 0.32 V off, where 0.25 was allowed and predicting no change gives 0.44. That supports a large change's direction, and not its size. The other quantities are unchecked. No measured shift was compared for Bi. Measured with Ti alone, in other stacks: about +0.25 V for 1 nm of its oxide (Maeng et al., Applied Physics Letters 96, 082905, 2010).", "limits": "There is no silicon channel, gate metal or fixed charge, and the layer was put at the interface by hand. The potentials have no explicit long-range electrostatics. PET-MAD's energies favour large dipoles more than r²SCAN's do, so it probably exaggerates differences between layers. The slab's free faces can set its gap. The melt's height is fixed by an assumed volume for each oxide, which the added thickness mostly repeats.", "note": "This is one small glass. Its step scatters from glass to glass by 0.6 to 1.2 V, depending on the layer, so only the mean of many is a prediction. A state's shares are as the DFT code divides it among the atoms, and another division would give other shares.", "zero_of_the_shifts": "The blank only adds HfO₂ to HfO₂, which should shift nothing, yet its vacuum step lies 0.26 ± 0.05 V from that of the stack with no layer, for an unknown cause. So the zero of these shifts is unsure by about that much, and those from the blank were mostly more negative than the measured ones.", "threshold_shift_of_all_cells_V": {"mean": -0.28, "standard_error": 0.057, "cells": 126, "mean_from_the_stack_with_no_layer": -0.018}, "r2SCAN": {"vacuum_step_hafnia_less_silica_eV": -1.625, "slab_gap_eV": 3.367, "highest_filled_state_shares": {"Si": 0.01, "O": 0.88, "Hf": 0.01, "Ti": 0.03, "Bi": 0.07}, "lowest_empty_state_shares": {"Si": 0.0, "O": 0.21, "Hf": 0.03, "Ti": 0.73, "Bi": 0.03}, "threshold_shift_V": 0.377, "largest_force_left_eV_per_angstrom": 0.08, "dopants": {"Bi": {"effective_coordination_number": 4.09, "oxygen_bond_angstrom": 2.218, "share_of_its_oxygens_on_Si": 0.0, "share_of_its_oxygens_on_Hf": 0.62}, "Ti": {"effective_coordination_number": 4.16, "oxygen_bond_angstrom": 1.851, "share_of_its_oxygens_on_Si": 0.3, "share_of_its_oxygens_on_Hf": 0.48}}, "Si_O_Si_bridges": 43, "oxygens_on_one_Si": 10, "O_O_bonds": 0}, "structure_from_the_learned_potentials": {"cell_angstrom": [10.5, 10.5, 29.0], "elements": "Si O O O O O O Si O Si O O Si O Si Si O O O O O O O Si O Si Si Si O Si O O Si O Si O O O Si Si O O O O O O Si Si O O O O O O Si Si O O O O O Si Si O O O O Si O Si O Si Hf O O Hf O O Hf Hf Hf O O Hf O O Hf O O O O O O Hf Hf O O Hf O O O O O O O O Hf O O Hf O O Hf Hf O O Hf O O O O O O Hf O Hf O O O Hf O O O Hf Hf Hf Hf O O O O O Hf Hf O Ti O Bi Bi O O O Ti Ti O Ti O O Ti O Ti O O O O O O", "tags": "11101010101011101001100101010110001111101001011000011100110100110100000121111222111222112121221211121112111222122122121122212111121221212121222211111111111111111111111", "positions_angstrom": [[8.03, 3.564, 11.805], [4.247, 9.504, 9.662], [7.58, 7.527, 14.186], [4.388, 4.452, 6.085], [0.975, 7.678, 11.573], [7.135, 4.186, 6.018], [1.487, 3.752, 11.982], [8.097, 5.47, 6.393], [6.85, 2.472, 12.053], [2.338, 1.19, 5.829], [6.523, 1.255, 9.794], [5.652, 2.505, 7.462], [5.151, 8.174, 9.612], [7.377, 6.678, 9.565], [10.191, 6.934, 10.876], [0.326, 8.301, 8.454], [8.824, 7.224, 11.74], [5.387, 7.601, 8.063], [7.51, 8.94, 6.996], [7.607, 0.084, 12.056], [4.855, 7.452, 13.178], [2.685, 3.723, 7.797], [7.8, 0.941, 7.587], [0.395, 3.762, 10.781], [9.202, 10.196, 5.441], [6.47, 1.042, 11.411], [0.176, 9.542, 5.772], [6.028, 7.125, 14.29], [9.549, 5.746, 5.692], [3.723, 0.247, 10.561], [9.422, 9.354, 14.181], [5.148, 8.707, 5.801], [6.307, 1.23, 8.234], [0.181, 9.492, 7.386], [1.254, 9.204, 10.975], [4.123, 4.989, 12.206], [9.761, 7.816, 9.555], [4.386, 7.004, 10.484], [7.348, 5.163, 9.098], [5.132, 10.328, 6.057], [10.226, 6.948, 15.016], [1.743, 5.409, 5.857], [5.978, 4.854, 8.299], [0.014, 5.375, 10.544], [0.517, 6.892, 7.664], [3.261, 1.53, 9.614], [4.85, 6.386, 11.915], [0.481, 6.482, 6.09], [0.49, 7.967, 5.304], [2.345, 2.781, 5.372], [3.814, 0.568, 5.512], [6.441, 8.578, 10.615], [1.51, 8.924, 9.385], [9.514, 3.071, 11.295], [2.765, 4.144, 6.227], [6.256, 7.944, 6.732], [7.548, 4.267, 10.4], [6.481, 6.221, 11.92], [8.501, 5.274, 7.969], [4.889, 0.683, 11.629], [6.557, 0.323, 5.394], [7.849, 10.387, 6.325], [7.357, 7.277, 11.042], [10.411, 10.017, 11.353], [1.267, 0.123, 5.2], [1.02, 2.924, 9.504], [5.297, 0.058, 7.683], [2.272, 2.344, 8.542], [1.971, 1.234, 7.413], [5.749, 4.013, 6.908], [7.004, 6.656, 6.113], [8.98, 7.99, 14.942], [9.859, 2.248, 23.365], [4.423, 0.497, 19.782], [6.976, 4.1, 19.896], [0.129, 5.708, 19.627], [3.887, 5.753, 18.446], [3.461, 3.997, 23.792], [2.019, 7.495, 22.27], [4.61, 5.745, 23.358], [2.983, 0.543, 18.379], [6.226, 6.299, 17.816], [3.605, 4.213, 16.479], [9.858, 5.747, 23.374], [5.859, 5.746, 21.773], [5.901, 0.495, 23.739], [0.365, 9.342, 19.733], [1.681, 4.044, 20.076], [8.71, 7.498, 23.8], [7.796, 4.319, 16.54], [8.713, 0.504, 23.8], [9.685, 7.757, 19.387], [8.711, 3.996, 23.795], [4.608, 9.243, 23.364], [1.141, 5.839, 15.793], [0.609, 9.24, 21.788], [4.266, 2.246, 17.971], [0.266, 2.206, 19.572], [1.311, 5.717, 17.971], [0.652, 3.999, 23.738], [6.975, 7.384, 20.122], [5.711, 2.778, 15.193], [0.328, 4.104, 15.499], [3.137, 9.244, 21.976], [9.66, 3.893, 19.914], [4.468, 3.89, 19.932], [4.655, 5.998, 16.453], [8.388, 2.248, 21.976], [0.653, 0.497, 23.738], [7.274, 7.497, 22.266], [9.622, 2.588, 17.823], [3.461, 7.495, 23.791], [9.86, 9.247, 23.375], [5.525, 5.788, 19.73], [8.388, 9.249, 21.989], [3.133, 5.746, 21.975], [5.687, 9.333, 19.732], [0.616, 2.246, 21.783], [2.339, 5.543, 14.239], [6.885, 0.534, 20.24], [0.607, 5.75, 21.786], [3.14, 2.244, 21.982], [5.902, 4.002, 23.738], [5.724, 2.203, 19.65], [3.462, 0.493, 23.794], [2.863, 7.58, 18.524], [1.745, 2.202, 18.126], [10.144, 1.448, 13.39], [6.208, 0.122, 16.157], [7.276, 0.498, 22.272], [1.631, 7.418, 20.12], [8.386, 5.748, 21.985], [5.901, 7.492, 23.734], [7.991, 7.423, 18.221], [7.272, 3.999, 22.266], [3.015, 3.876, 18.535], [4.608, 2.246, 23.371], [1.747, 0.546, 20.13], [5.862, 2.252, 21.788], [4.413, 7.645, 19.892], [0.652, 7.498, 23.748], [5.862, 9.242, 21.781], [2.023, 3.995, 22.266], [2.025, 0.494, 22.267], [9.75, 0.418, 19.364], [9.348, 0.021, 12.746], [8.102, 4.209, 13.304], [0.055, 2.075, 15.403], [8.06, 0.542, 17.287], [5.828, 5.593, 14.84], [4.305, 9.234, 17.937], [8.607, 8.247, 16.502], [2.77, 4.202, 13.167], [4.805, 9.671, 16.203], [3.5, 0.55, 16.159], [4.104, 2.458, 15.787], [1.715, 9.314, 18.206], [7.063, 2.22, 18.143], [7.404, 3.578, 14.97], [5.351, 7.938, 15.581], [8.335, 3.806, 18.311], [2.507, 10.115, 11.454], [8.393, 2.062, 15.322], [8.992, 5.63, 18.339], [2.936, 7.089, 16.478], [7.074, 9.273, 18.321], [3.087, 2.759, 14.306]]}, "structure_after_r2SCAN": {"cell_angstrom": [10.5, 10.5, 29.0], "elements": "Si O O O O O O Si O Si O O Si O Si Si O O O O O O O Si O Si Si Si O Si O O Si O Si O O O Si Si O O O O O O Si Si O O O O O O Si Si O O O O O Si Si O O O O Si O Si O Si Hf O O Hf O O Hf Hf Hf O O Hf O O Hf O O O O O O Hf Hf O O Hf O O O O O O O O Hf O O Hf O O Hf Hf O O Hf O O O O O O Hf O Hf O O O Hf O O O Hf Hf Hf Hf O O O O O Hf Hf O Ti O Bi Bi O O O Ti Ti O Ti O O Ti O Ti O O O O O O", "tags": "11101010101011101001100101010110001111101001011000011100110100110100000121111222111222112121221211121112111222122122121122212111121221212121222211111111111111111111111", "positions_angstrom": [[7.935, 3.589, 11.771], [4.166, 9.532, 9.617], [7.108, 7.856, 14.071], [4.388, 4.452, 6.085], [0.862, 7.659, 11.573], [7.135, 4.186, 6.018], [1.336, 3.837, 11.88], [8.097, 5.47, 6.393], [6.769, 2.484, 12.07], [2.338, 1.19, 5.829], [6.483, 1.294, 9.793], [5.652, 2.505, 7.462], [5.054, 8.193, 9.563], [7.382, 6.688, 9.568], [10.06, 6.96, 10.848], [0.326, 8.301, 8.454], [8.703, 7.263, 11.734], [5.387, 7.601, 8.063], [7.51, 8.94, 6.996], [7.52, 0.083, 11.99], [4.543, 7.62, 12.93], [2.685, 3.723, 7.797], [7.8, 0.941, 7.587], [0.263, 3.791, 10.673], [9.202, 10.196, 5.441], [6.391, 1.067, 11.395], [0.176, 9.542, 5.772], [5.565, 7.412, 14.186], [9.549, 5.746, 5.692], [3.654, 0.236, 10.565], [9.135, 9.52, 14.186], [5.148, 8.707, 5.801], [6.307, 1.23, 8.234], [0.181, 9.492, 7.386], [1.199, 9.183, 11.002], [3.935, 5.058, 12.165], [9.708, 7.871, 9.53], [4.24, 6.993, 10.334], [7.337, 5.183, 9.087], [5.132, 10.328, 6.057], [9.664, 7.045, 14.904], [1.743, 5.409, 5.857], [5.978, 4.854, 8.299], [-0.159, 5.4, 10.466], [0.517, 6.892, 7.664], [3.205, 1.544, 9.652], [4.663, 6.435, 11.794], [0.481, 6.482, 6.09], [0.49, 7.967, 5.304], [2.345, 2.781, 5.372], [3.814, 0.568, 5.512], [6.322, 8.571, 10.586], [1.488, 8.91, 9.415], [9.405, 3.078, 11.228], [2.765, 4.144, 6.227], [6.256, 7.944, 6.732], [7.439, 4.269, 10.38], [6.288, 6.252, 11.87], [8.501, 5.274, 7.969], [4.827, 0.674, 11.622], [6.557, 0.323, 5.394], [7.849, 10.387, 6.325], [7.232, 7.283, 11.038], [10.392, 10.046, 11.392], [1.267, 0.123, 5.2], [0.957, 2.938, 9.443], [5.297, 0.058, 7.683], [2.272, 2.344, 8.542], [1.971, 1.234, 7.413], [5.749, 4.013, 6.908], [7.004, 6.656, 6.113], [8.518, 8.19, 14.87], [9.058, 2.506, 23.171], [3.672, 0.731, 19.6], [6.233, 4.359, 19.729], [-0.564, 5.954, 19.428], [3.212, 6.004, 18.234], [2.66, 4.254, 23.597], [1.217, 7.753, 22.076], [3.808, 6.002, 23.164], [2.264, 0.77, 18.185], [5.579, 6.503, 17.633], [3.08, 4.421, 16.314], [9.056, 6.005, 23.179], [5.058, 6.004, 21.579], [5.1, 0.752, 23.545], [-0.357, 9.582, 19.529], [0.943, 4.304, 19.873], [7.908, 7.756, 23.606], [7.308, 4.529, 16.346], [7.911, 0.762, 23.605], [8.948, 7.996, 19.269], [7.909, 4.253, 23.601], [3.806, 9.5, 23.169], [0.649, 5.991, 15.589], [-0.193, 9.498, 21.594], [3.587, 2.474, 17.804], [-0.448, 2.448, 19.388], [0.666, 5.935, 17.765], [-0.149, 4.256, 23.544], [6.223, 7.652, 19.934], [5.256, 3.081, 15.047], [-0.045, 4.204, 15.348], [2.335, 9.502, 21.782], [8.929, 4.131, 19.739], [3.721, 4.14, 19.751], [4.045, 6.233, 16.241], [7.587, 2.506, 21.782], [-0.149, 0.755, 23.544], [6.473, 7.755, 22.072], [8.931, 2.805, 17.665], [2.659, 7.753, 23.596], [9.058, 9.504, 23.181], [4.805, 6.034, 19.533], [7.586, 9.507, 21.795], [2.332, 6.003, 21.78], [4.953, 9.572, 19.519], [-0.186, 2.504, 21.588], [1.988, 5.732, 14.115], [6.133, 0.779, 20.027], [-0.194, 6.008, 21.592], [2.338, 2.502, 21.787], [5.1, 4.26, 23.544], [4.986, 2.452, 19.461], [2.66, 0.751, 23.6], [2.162, 7.813, 18.316], [1.056, 2.449, 17.963], [9.889, 1.57, 13.364], [5.42, 0.509, 16.026], [6.474, 0.756, 22.077], [0.898, 7.656, 19.911], [7.585, 6.006, 21.791], [5.099, 7.75, 23.54], [7.304, 7.671, 18.068], [6.471, 4.256, 22.072], [2.313, 4.138, 18.337], [3.806, 2.503, 23.176], [0.983, 0.784, 19.942], [5.06, 2.51, 21.594], [3.669, 7.892, 19.7], [-0.15, 7.755, 23.554], [5.06, 9.499, 21.587], [1.222, 4.253, 22.071], [1.223, 0.752, 22.073], [9.014, 0.643, 19.13], [9.231, 0.088, 12.692], [7.933, 4.341, 13.213], [-0.425, 2.19, 15.388], [7.377, 0.813, 17.148], [5.376, 5.89, 14.747], [3.596, 9.474, 17.748], [8.096, 8.468, 16.41], [2.516, 4.366, 13.098], [4.098, 9.936, 16.015], [2.778, 0.775, 16.022], [3.678, 2.654, 15.693], [1.001, 9.552, 18.007], [6.369, 2.498, 17.98], [6.99, 3.761, 14.783], [4.752, 8.228, 15.385], [7.653, 4.059, 18.163], [2.473, 10.073, 11.482], [7.911, 2.227, 15.176], [8.307, 5.882, 18.188], [2.318, 7.33, 16.276], [6.34, 9.496, 18.093], [2.694, 2.892, 14.208]]}, "run_times": ["melt and quench of 2 cells with the learned potential PET-MAD, 64 runs (167 atoms): 2,158 to 6,281 s each on 4 vCPUs (AMD EPYC, Intel Xeon).", "r²SCAN relaxation, 128 runs (167 atoms): 103 to 1,185 s each on 16 vCPUs (AMD EPYC, Intel Xeon).", "HSE06 single point, 4 runs (167 atoms): 488 to 725 s each on 16 vCPUs (AMD EPYC, Intel Xeon)."]}